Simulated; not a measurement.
{"material": "RuAl(110) on SiC(10−10) (4H structure)", "family": "metal films on ceramics with which they would react", "design": {"metal": "RuAl(110)", "substrate": "4H-SiC(10-10)"}, "interface": "RuAl(110) on SiC(10−10) (4H structure)", "metal_structure": "caesium chloride", "model": "A clean film on a clean face, at 0 K. It is strained to a common cell with at least six of its atoms to a layer, and never to a smaller one or a multiple of that, even where the two lattices match, so it usually meets the face at many different sites. The work of adhesion is the work to part them, or twice the metal's surface energy if that is less. The contact angle follows from it by the Young–Dupré equation.", "method": "r²SCAN+rVV10 with PAW at 450 eV, in the DFT code. The learned potential PET-MAD searched for the face's reconstruction and the film's placing, and DFT relaxed the lowest that it found, with the ceramic's lower half held and the film's outer layers rigid. There is no dipole correction. Each material's crystal and surface energy, and an insulator's band edges, were calculated once beforehand, and aren't among this design's timed runs.", "check_against_measurements": {"summary": "This method failed its check. On 45 pairs that would react, changes in the work of adhesion were 1.3 J/m² from those of liquid drops, mostly read at second hand, where 0.45 was allowed and predicting none gives 0.94. Under half of the large changes had the right sign. The drops' works were divided by 0.78, for temperature. A real drop lies on the products of its reaction, while this film lies on the unreacted crystal. The angle was not scored, and the height and any barrier are unchecked.", "properties": {}}, "warnings": ["The film is perfectly ordered, and none of its elements is let gather at a face. Its contact angle is only formal."], "work_of_adhesion_J_per_m2": 3.27, "work_to_part_J_per_m2": 3.27, "work_to_part_before_sides_relax_J_per_m2": 4.43, "work_to_part_by_PET_MAD_J_per_m2": 3.04, "given_back_as_sides_relax_J_per_m2": {"film": 0.46, "ceramic": 0.7}, "contact_angle_degrees": 78, "metal_surface_energy_J_per_m2": 2.7, "ceramic_surface_energy_mean_of_both_faces_J_per_m2": 3.38, "first_layer_above_highest_ceramic_atom_angstrom": 1.66, "first_layer_to_nearest_ceramic_atom": {"Al–Si": {"least_angstrom": 2.51, "mean_angstrom": 2.82, "film_atoms": 10, "film_atoms_near_the_least": 6, "near_means_within_angstrom": 0.35}, "Al–C": {"least_angstrom": 2.26, "mean_angstrom": 2.79, "film_atoms": 10, "film_atoms_near_the_least": 5, "near_means_within_angstrom": 0.35}, "Ru–Si": {"least_angstrom": 2.23, "mean_angstrom": 2.6, "film_atoms": 10, "film_atoms_near_the_least": 6, "near_means_within_angstrom": 0.35}, "Ru–C": {"least_angstrom": 2.13, "mean_angstrom": 2.52, "film_atoms": 10, "film_atoms_near_the_least": 7, "near_means_within_angstrom": 0.35}}, "in_the_top_angstrom_of_a_cell_of_the_bare_face": "3 C and 3 Si", "area_angstrom2": 123.8, "film_principal_strains": [0.0209, -0.0324], "angle_as_laid_between_film_shortest_in_plane_bond_and_face_shortest_repeat_degrees": 37.1, "k_mesh": [3, 2, 1], "electron_barrier_with_HSE06_edges_eV": 1.8, "ceramic_HSE06_gap_on_its_mesh_eV": 3.14, "barrier_range_over_the_middle_atoms_eV": 0.85, "barrier_definition": "The bulk's HSE06 conduction edge, lined up on the electrostatic potential at the slab's middle atoms, less the slab's r²SCAN+rVV10 Fermi level. The range is the span of those atoms' line-ups. That span is between single sites of a thin, relaxed slab, and isn't the mean's error. In 173 test designs the innermost atoms alone moved the mean by at most about 0.25 eV.", "bulk_HSE06_and_r2SCAN_edges_seconds_on_16_CPUs": 20, "crystals": ["SiC is indexed in P63mc, with a = 3.075 Å, c = 10.067 Å, as DFT relaxed it. It started from the Materials Project's entry mp-11714, which PET-MAD relaxed first.", "RuAl is indexed in Pm-3m, with a = 2.977 Å, as DFT relaxed it. It started from the Crystallography Open Database's entry 1527371, which PET-MAD relaxed first."], "structure_relaxed_by_PET_MAD": {"cell_angstrom": [[3.075, 10.067, 0.0], [-12.299, 0.0, 0.0], [0.0, 0.0, 28.704]], "elements": ["Si", "Si", "Si", "Si", "C", "C", "C", "C", "Si", "Si", "Si", "Si", "Si", "Si", "Si", "Si", "C", "C", "C", "C", "C", "C", "C", "C", "Si", "Si", "Si", "Si", "C", "C", "C", "C", "Si", "Si", "Si", "Si", "C", "C", "C", "C", "Si", "Si", "Si", "Si", "Si", "Si", "Si", "Si", "C", "C", "C", "C", "C", "C", "C", "C", "Si", "Si", "Si", "Si", "C", "C", "C", "C", "Si", "Si", "Si", "Si", "C", "C", "C", "C", "Si", "Si", "Si", "Si", "Si", "Si", "Si", "Si", "C", "C", "C", "C", "C", "C", "C", "C", "Si", "Si", "Si", "Si", "C", "C", "C", "C", "Si", "Si", "Si", "Si", "C", "C", "C", "C", "Si", "Si", "Si", "Si", "Si", "Si", "Si", "Si", "C", "C", "C", "C", "C", "C", "C", "C", "Si", "Si", "Si", "Si", "C", "C", "C", "C", "Al", "Al", "Al", "Al", "Al", "Al", "Al", "Al", "Al", "Al", "Ru", "Ru", "Ru", "Ru", "Ru", "Ru", "Ru", "Ru", "Ru", "Ru", "Al", "Al", "Al", "Al", "Al", "Al", "Al", "Al", "Al", "Al", "Ru", "Ru", "Ru", "Ru", "Ru", "Ru", "Ru", "Ru", "Ru", "Ru", "Al", "Al", "Al", "Al", "Al", "Al", "Al", "Al", "Al", "Al", "Ru", "Ru", "Ru", "Ru", "Ru", "Ru", "Ru", "Ru", "Ru", "Ru", "Al", "Al", "Al", "Al", "Al", "Al", "Al", "Al", "Al", "Al", "Ru", "Ru", "Ru", "Ru", "Ru", "Ru", "Ru", "Ru", "Ru", "Ru"], "positions_angstrom": [[-7.687, 7.661, 5.551], [-4.612, 7.661, 5.551], [-1.537, 7.661, 5.551], [1.537, 7.661, 5.551], [-7.687, 9.376, 5.5], [-4.612, 9.376, 5.5], [-1.537, 9.376, 5.5], [1.537, 9.376, 5.5], [-9.224, 0.084, 6.136], [-6.15, 0.084, 6.136], [-3.075, 0.084, 6.136], [-0.0, 0.084, 6.136], [-9.224, 4.964, 6.415], [-6.149, 4.964, 6.415], [-3.074, 4.964, 6.415], [0.0, 4.964, 6.415], [-9.224, 1.916, 6.32], [-6.149, 1.916, 6.32], [-3.074, 1.916, 6.32], [0.0, 1.916, 6.32], [-9.224, 6.797, 6.117], [-6.149, 6.797, 6.117], [-3.075, 6.797, 6.117], [0.0, 6.797, 6.117], [-7.686, 2.467, 7.105], [-4.612, 2.467, 7.105], [-1.537, 2.467, 7.105], [-10.761, 2.467, 7.105], [-7.687, 4.372, 7.177], [-4.612, 4.372, 7.177], [-1.537, 4.372, 7.177], [-10.761, 4.372, 7.177], [-9.224, 7.592, 8.034], [-6.149, 7.592, 8.034], [-3.075, 7.592, 8.034], [-0.0, 7.592, 8.034], [-9.224, 9.459, 8.021], [-6.149, 9.459, 8.021], [-3.075, 9.459, 8.021], [0.0, 9.459, 8.021], [-7.687, 0.012, 8.9], [-4.612, 0.012, 8.9], [-1.537, 0.012, 8.9], [-10.762, 0.012, 8.9], [-7.687, 5.043, 8.969], [-4.612, 5.043, 8.969], [-1.537, 5.043, 8.969], [1.537, 5.043, 8.969], [-7.687, 1.894, 8.959], [-4.612, 1.894, 8.959], [-1.537, 1.894, 8.959], [-10.762, 1.894, 8.959], [-7.687, 6.922, 8.884], [-4.612, 6.922, 8.884], [-1.537, 6.922, 8.884], [1.537, 6.922, 8.884], [-9.224, 2.517, 9.816], [-6.149, 2.517, 9.816], [-3.075, 2.517, 9.816], [0.0, 2.517, 9.816], [-9.224, 4.41, 9.816], [-6.149, 4.41, 9.816], [-3.075, 4.41, 9.816], [-0.0, 4.41, 9.816], [-7.676, 7.576, 10.742], [-4.604, 7.572, 10.746], [-1.54, 7.57, 10.739], [1.537, 7.576, 10.731], [-7.681, 9.452, 10.7], [-4.609, 9.449, 10.703], [-1.546, 9.448, 10.714], [1.528, 9.453, 10.705], [-9.218, -0.009, 11.609], [-6.161, -0.014, 11.62], [-3.085, -0.01, 11.611], [0.001, -0.003, 11.59], [-9.232, 5.067, 11.592], [-6.14, 5.059, 11.605], [-3.068, 5.042, 11.615], [-0.01, 5.051, 11.599], [-9.219, 1.892, 11.563], [-6.145, 1.888, 11.59], [-3.085, 1.882, 11.593], [0.003, 1.888, 11.57], [-9.22, 6.941, 11.616], [-6.134, 6.936, 11.653], [-3.069, 6.925, 11.646], [-0.001, 6.932, 11.618], [-7.693, 2.555, 12.402], [-4.617, 2.518, 12.45], [-1.535, 2.502, 12.426], [-10.753, 2.519, 12.415], [-7.691, 4.458, 12.435], [-4.602, 4.402, 12.463], [-1.53, 4.401, 12.484], [-10.778, 4.424, 12.446], [-6.123, 7.57, 13.531], [-3.066, 7.53, 13.525], [0.001, 7.539, 13.481], [-9.224, 7.578, 13.47], [-6.131, 9.434, 13.389], [-3.109, 9.421, 13.425], [-0.034, 9.423, 13.418], [-9.223, 9.442, 13.358], [-4.643, 10.068, 14.373], [-1.583, 10.031, 14.29], [1.545, 9.943, 14.314], [-7.674, 9.985, 14.334], [-7.689, 5.118, 14.231], [-4.606, 5.057, 14.25], [-1.523, 5.068, 14.276], [1.527, 5.093, 14.22], [-7.702, 1.89, 14.128], [-4.597, 1.846, 14.263], [-1.528, 1.811, 14.16], [-10.721, 1.827, 14.145], [-7.693, 7.011, 14.413], [-4.586, 6.887, 14.428], [-1.503, 6.919, 14.382], [1.548, 6.971, 14.354], [-9.21, 2.605, 14.914], [-6.195, 2.574, 14.909], [-3.02, 2.517, 15.02], [0.034, 2.463, 14.902], [-9.233, 4.449, 14.967], [-6.166, 4.391, 14.962], [-3.076, 4.397, 15.113], [0.011, 4.362, 15.164], [1.271, 14.474, 16.937], [2.595, 10.376, 16.92], [-1.375, 13.521, 17.093], [-0.23, 9.407, 16.842], [4.005, 15.493, 16.888], [-4.275, 12.371, 17.14], [-3.007, 8.506, 16.837], [-7.05, 11.377, 16.984], [-2.599, 17.549, 16.674], [-5.487, 16.457, 16.703], [1.96, 17.032, 16.579], [3.27, 12.999, 17.061], [-0.73, 15.968, 16.664], [0.58, 11.917, 17.125], [1.691, 7.961, 16.384], [-3.437, 14.879, 16.958], [-2.096, 11.11, 16.482], [-6.206, 13.903, 16.985], [-4.964, 9.97, 16.761], [-7.742, 8.832, 16.482], [0.673, 16.514, 18.872], [1.956, 12.461, 19.118], [-2.023, 15.524, 18.966], [-0.882, 11.406, 19.028], [3.474, 17.504, 18.834], [-4.861, 14.452, 19.063], [-3.59, 10.43, 18.945], [-7.603, 13.468, 19.074], [-6.414, 9.363, 18.891], [-9.141, 8.381, 18.826], [2.682, 15.062, 18.984], [-8.385, 10.873, 18.997], [-0.044, 14.001, 19.038], [1.162, 9.865, 18.98], [-6.842, 16.011, 18.917], [-2.832, 12.961, 19.033], [-1.608, 8.926, 18.922], [-5.634, 11.877, 19.066], [-4.391, 7.938, 18.932], [-4.072, 16.954, 18.869], [1.309, 14.458, 21.099], [2.539, 10.431, 21.099], [-1.458, 13.451, 21.099], [-0.228, 9.425, 21.099], [4.077, 15.465, 21.099], [-4.225, 12.445, 21.099], [-2.995, 8.418, 21.099], [-6.992, 11.438, 21.099], [-2.688, 17.478, 21.099], [-5.455, 16.471, 21.099], [2.078, 16.975, 21.099], [3.308, 12.948, 21.099], [-0.689, 15.968, 21.099], [0.541, 11.941, 21.099], [1.771, 7.915, 21.099], [-3.456, 14.961, 21.099], [-2.226, 10.935, 21.099], [-6.224, 13.955, 21.099], [-4.994, 9.928, 21.099], [-7.761, 8.921, 21.099], [0.694, 16.471, 23.204], [1.924, 12.445, 23.204], [-2.073, 15.465, 23.204], [-0.843, 11.438, 23.204], [3.462, 17.478, 23.204], [-4.84, 14.458, 23.204], [-3.61, 10.431, 23.204], [-7.607, 13.451, 23.204], [-6.377, 9.425, 23.204], [-9.145, 8.418, 23.204], [2.693, 14.961, 23.204], [-8.376, 10.935, 23.204], [-0.074, 13.955, 23.204], [1.156, 9.928, 23.204], [-6.839, 15.968, 23.204], [-2.841, 12.948, 23.204], [-1.612, 8.921, 23.204], [-5.609, 11.941, 23.204], [-4.379, 7.915, 23.204], [-4.071, 16.975, 23.204]]}, "structure_relaxed_by_DFT": {"cell_angstrom": [[3.075, 10.067, 0.0], [-12.299, 0.0, 0.0], [0.0, 0.0, 28.704]], "elements": ["Si", "Si", "Si", "Si", "C", "C", "C", "C", "Si", "Si", "Si", "Si", "Si", "Si", "Si", "Si", "C", "C", "C", "C", "C", "C", "C", "C", "Si", "Si", "Si", "Si", "C", "C", "C", "C", "Si", "Si", "Si", "Si", "C", "C", "C", "C", "Si", "Si", "Si", "Si", "Si", "Si", "Si", "Si", "C", "C", "C", "C", "C", "C", "C", "C", "Si", "Si", "Si", "Si", "C", "C", "C", "C", "Si", "Si", "Si", "Si", "C", "C", "C", "C", "Si", "Si", "Si", "Si", "Si", "Si", "Si", "Si", "C", "C", "C", "C", "C", "C", "C", "C", "Si", "Si", "Si", "Si", "C", "C", "C", "C", "Si", "Si", "Si", "Si", "C", "C", "C", "C", "Si", "Si", "Si", "Si", "Si", "Si", "Si", "Si", "C", "C", "C", "C", "C", "C", "C", "C", "Si", "Si", "Si", "Si", "C", "C", "C", "C", "Al", "Al", "Al", "Al", "Al", "Al", "Al", "Al", "Al", "Al", "Ru", "Ru", "Ru", "Ru", "Ru", "Ru", "Ru", "Ru", "Ru", "Ru", "Al", "Al", "Al", "Al", "Al", "Al", "Al", "Al", "Al", "Al", "Ru", "Ru", "Ru", "Ru", "Ru", "Ru", "Ru", "Ru", "Ru", "Ru", "Al", "Al", "Al", "Al", "Al", "Al", "Al", "Al", "Al", "Al", "Ru", "Ru", "Ru", "Ru", "Ru", "Ru", "Ru", "Ru", "Ru", "Ru", "Al", "Al", "Al", "Al", "Al", "Al", "Al", "Al", "Al", "Al", "Ru", "Ru", "Ru", "Ru", "Ru", "Ru", "Ru", "Ru", "Ru", "Ru"], "positions_angstrom": [[-7.687, 7.661, 5.551], [-4.612, 7.661, 5.551], [-1.537, 7.661, 5.551], [1.537, 7.661, 5.551], [-7.687, 9.376, 5.5], [-4.612, 9.376, 5.5], [-1.537, 9.376, 5.5], [1.537, 9.376, 5.5], [-9.224, 0.084, 6.136], [-6.15, 0.084, 6.136], [-3.075, 0.084, 6.136], [-0.0, 0.084, 6.136], [-9.224, 4.964, 6.415], [-6.149, 4.964, 6.415], [-3.074, 4.964, 6.415], [0.0, 4.964, 6.415], [-9.224, 1.916, 6.32], [-6.149, 1.916, 6.32], [-3.074, 1.916, 6.32], [0.0, 1.916, 6.32], [-9.224, 6.797, 6.117], [-6.149, 6.797, 6.117], [-3.075, 6.797, 6.117], [0.0, 6.797, 6.117], [-7.686, 2.467, 7.105], [-4.612, 2.467, 7.105], [-1.537, 2.467, 7.105], [-10.761, 2.467, 7.105], [-7.687, 4.372, 7.177], [-4.612, 4.372, 7.177], [-1.537, 4.372, 7.177], [-10.761, 4.372, 7.177], [-9.224, 7.592, 8.034], [-6.149, 7.592, 8.034], [-3.075, 7.592, 8.034], [0.0, 7.592, 8.034], [-9.224, 9.459, 8.021], [-6.149, 9.459, 8.021], [-3.075, 9.459, 8.021], [0.0, 9.459, 8.021], [-7.687, 0.012, 8.9], [-4.612, 0.012, 8.9], [-1.537, 0.012, 8.9], [-10.762, 0.012, 8.9], [-7.687, 5.043, 8.969], [-4.612, 5.043, 8.969], [-1.537, 5.043, 8.969], [1.537, 5.043, 8.969], [-7.687, 1.894, 8.959], [-4.612, 1.894, 8.959], [-1.537, 1.894, 8.959], [-10.762, 1.894, 8.959], [-7.687, 6.922, 8.884], [-4.612, 6.922, 8.884], [-1.537, 6.922, 8.884], [1.537, 6.922, 8.884], [-9.224, 2.517, 9.816], [-6.149, 2.517, 9.816], [-3.075, 2.517, 9.816], [0.0, 2.517, 9.816], [-9.224, 4.41, 9.816], [-6.149, 4.41, 9.816], [-3.075, 4.41, 9.816], [0.0, 4.41, 9.816], [-7.682, 7.573, 10.725], [-4.608, 7.569, 10.734], [-1.543, 7.566, 10.731], [1.532, 7.572, 10.721], [-7.682, 9.449, 10.696], [-4.611, 9.446, 10.7], [-1.548, 9.445, 10.712], [1.526, 9.45, 10.706], [-9.22, -0.006, 11.599], [-6.163, -0.013, 11.609], [-3.088, -0.01, 11.605], [0.002, -0.006, 11.586], [-9.234, 5.065, 11.586], [-6.145, 5.056, 11.595], [-3.07, 5.041, 11.61], [-0.01, 5.05, 11.594], [-9.222, 1.89, 11.558], [-6.149, 1.885, 11.589], [-3.09, 1.88, 11.597], [0.001, 1.883, 11.568], [-9.223, 6.937, 11.601], [-6.141, 6.932, 11.635], [-3.078, 6.922, 11.639], [-0.005, 6.931, 11.611], [-7.699, 2.549, 12.395], [-4.623, 2.528, 12.432], [-1.534, 2.498, 12.422], [-10.754, 2.517, 12.41], [-7.69, 4.448, 12.428], [-4.608, 4.404, 12.468], [-1.534, 4.395, 12.484], [-10.778, 4.418, 12.439], [-6.144, 7.568, 13.491], [-3.076, 7.533, 13.504], [-0.004, 7.542, 13.466], [-9.23, 7.571, 13.44], [-6.135, 9.436, 13.372], [-3.109, 9.422, 13.416], [-0.032, 9.427, 13.416], [-9.216, 9.434, 13.351], [-4.644, 10.065, 14.363], [-1.586, 10.049, 14.258], [1.552, 9.943, 14.296], [-7.673, 10.0, 14.32], [-7.687, 5.089, 14.222], [-4.621, 5.059, 14.256], [-1.526, 5.06, 14.27], [1.527, 5.087, 14.205], [-7.7, 1.89, 14.12], [-4.604, 1.853, 14.254], [-1.522, 1.806, 14.161], [-10.73, 1.833, 14.134], [-7.704, 6.984, 14.372], [-4.608, 6.9, 14.414], [-1.519, 6.908, 14.354], [1.544, 6.96, 14.317], [-9.214, 2.595, 14.921], [-6.202, 2.582, 14.899], [-3.022, 2.498, 15.018], [0.035, 2.469, 14.92], [-9.24, 4.429, 14.944], [-6.17, 4.404, 15.001], [-3.08, 4.392, 15.129], [0.018, 4.364, 15.151], [1.365, 14.592, 16.937], [2.691, 10.374, 16.869], [-1.319, 13.59, 17.062], [-0.2, 9.459, 16.853], [4.074, 15.517, 16.87], [-4.216, 12.426, 17.154], [-2.931, 8.587, 16.85], [-7.034, 11.414, 16.976], [-2.431, 17.673, 16.459], [-5.528, 16.511, 16.578], [2.033, 17.101, 16.547], [3.279, 13.006, 17.091], [-0.671, 15.987, 16.7], [0.66, 11.974, 17.14], [1.685, 8.002, 16.396], [-3.397, 14.997, 17.06], [-2.036, 11.172, 16.484], [-6.16, 13.927, 16.995], [-4.923, 10.028, 16.781], [-7.667, 8.864, 16.504], [0.731, 16.574, 18.869], [2.031, 12.534, 19.149], [-1.895, 15.576, 19.013], [-0.84, 11.462, 19.024], [3.558, 17.576, 18.86], [-4.841, 14.442, 19.082], [-3.518, 10.487, 18.949], [-7.547, 13.511, 19.059], [-6.382, 9.38, 18.89], [-9.075, 8.412, 18.825], [2.76, 15.138, 18.976], [-8.334, 10.92, 18.99], [0.041, 14.026, 19.001], [1.222, 9.96, 18.913], [-6.763, 16.05, 18.899], [-2.77, 13.039, 19.003], [-1.547, 8.973, 18.919], [-5.585, 11.892, 19.041], [-4.344, 7.99, 18.893], [-3.98, 16.914, 18.692], [1.374, 14.508, 21.073], [2.603, 10.482, 21.073], [-1.394, 13.502, 21.073], [-0.164, 9.475, 21.073], [4.141, 15.515, 21.073], [-4.161, 12.495, 21.073], [-2.931, 8.469, 21.073], [-6.928, 11.489, 21.073], [-2.624, 17.528, 21.073], [-5.391, 16.522, 21.073], [2.142, 17.025, 21.073], [3.372, 12.999, 21.073], [-0.625, 16.018, 21.073], [0.605, 11.992, 21.073], [1.835, 7.965, 21.073], [-3.392, 15.012, 21.073], [-2.162, 10.985, 21.073], [-6.16, 14.005, 21.073], [-4.93, 9.979, 21.073], [-7.697, 8.972, 21.073], [0.758, 16.522, 23.178], [1.988, 12.495, 23.178], [-2.009, 15.515, 23.178], [-0.779, 11.489, 23.178], [3.526, 17.528, 23.178], [-4.776, 14.508, 23.178], [-3.546, 10.482, 23.178], [-7.543, 13.502, 23.178], [-6.313, 9.475, 23.178], [-9.081, 8.469, 23.178], [2.757, 15.012, 23.178], [-8.312, 10.985, 23.178], [-0.01, 14.005, 23.178], [1.22, 9.979, 23.178], [-6.774, 16.019, 23.178], [-2.777, 12.999, 23.178], [-1.548, 8.972, 23.178], [-5.545, 11.992, 23.178], [-4.315, 7.965, 23.178], [-4.007, 17.025, 23.178]]}, "notes_on_the_results": {"warnings": ["By PET-MAD's energies of known phases, these two would react, by 0.06 eV an atom. This is their contact before any new phase has grown."]}, "run_times": ["search of a film's placings with PET-MAD (208 atoms): 140 s on 16 vCPUs (Intel Xeon).", "r²SCAN+rVV10 relaxation of a slab, 5 runs (80 to 208 atoms): 90 to 786 s each on 16 vCPUs (Intel Xeon).", "r²SCAN+rVV10 levels of a slab (208 atoms): 161 s on 16 vCPUs (Intel Xeon)."]}